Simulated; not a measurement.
{"formula": "C6H8CdN6O6", "space_group": "P2_1/c", "property": "electric field gradients and quadrupole couplings", "method": {"name": "r²SCAN+rVV10", "program": "dft", "known_error": "In our tests on 74 crystals, 83 quadrupole couplings of various elements lay typically 10% from the measured ones, and within 25% four times in five, though small ones can be far off."}, "notes": ["The gradients are for atoms at rest. Vzz is the tensor's principal value of largest size. A coupling is the size of eQVzz/h, for the isotope's tabulated quadrupole moment Q (Stone, IAEA, INDC(NDS)-0833, 2021). A site's number counts its element's sites in the structure's order.", "Our tests had no ²H, and no ¹⁴N in a molecule. Where water or a CH₃, NH₃ or NH₄ group turns, a measured coupling is an average, and can be far smaller.", "The remaining notes are on the crystal's structure and ground state.", "In a crystal of molecules, the gap in r²SCAN+rVV10 was typically 35 to 45% narrower than by G₀W₀ in our tests."], "caution": "Some of these results are doubtful; see the notes after them.", "structure": {"cell": {"a": 9.318, "b": 8.695, "c": 6.608, "beta": 90.76}, "sites": [["Cd", "2a", 0, 0, 0], ["C", "4e", 0.227, 0.2438, 0.5759], ["C", "4e", 0.2994, 0.1111, 0.1381], ["C", "4e", 0.3237, 0.6239, 0.7123], ["O", "4e", 0.0973, 0.594, 0.2055], ["O", "4e", 0.1039, 0.2425, 0.9949], ["O", "4e", 0.2888, 0.1182, 0.6086], ["N", "4e", 0.2274, 0.5249, 0.6409], ["N", "4e", 0.4339, 0.1005, 0.2031], ["N", "4e", 0.4467, 0.5495, 0.7489], ["H", "4e", 0.0249, 0.6335, 0.1101], ["H", "4e", 0.1606, 0.5199, 0.138], ["H", "4e", 0.3072, 0.745, 0.7379], ["H", "4e", 0.4558, 0.0924, 0.697]], "relaxed_in": "r²SCAN+rVV10", "starting_structure": "a measured one from the Crystallography Open Database"}, "values": {"sites": {"Cd": {"Vzz_1e21_V_per_m2": 8.48, "asymmetry": 0.75}, "C1": {"Vzz_1e21_V_per_m2": 3.48, "asymmetry": 0.21}, "C2": {"Vzz_1e21_V_per_m2": -1.51, "asymmetry": 0.27}, "C3": {"Vzz_1e21_V_per_m2": -2.53, "asymmetry": 0.48}, "O1": {"Vzz_1e21_V_per_m2": -12.0, "asymmetry": 0.85, "isotope": "17O", "quadrupole_coupling_size_MHz": 7.44, "highest_NQR_line_MHz": 2.02}, "O2": {"Vzz_1e21_V_per_m2": -10.7, "asymmetry": 0.88, "isotope": "17O", "quadrupole_coupling_size_MHz": 6.65, "highest_NQR_line_MHz": 1.8}, "O3": {"Vzz_1e21_V_per_m2": -11.6, "asymmetry": 0.68, "isotope": "17O", "quadrupole_coupling_size_MHz": 7.19, "highest_NQR_line_MHz": 2.01}, "N1": {"Vzz_1e21_V_per_m2": -5.75, "asymmetry": 0.26, "Vzz_axis": "at 51° to its shortest bond (to C)", "isotope": "14N", "quadrupole_coupling_size_MHz": 2.84, "highest_NQR_line_MHz": 2.32}, "N2": {"Vzz_1e21_V_per_m2": -9.16, "asymmetry": 0.58, "Vzz_axis": "at 35° to its shortest bond (to C)", "isotope": "14N", "quadrupole_coupling_size_MHz": 4.53, "highest_NQR_line_MHz": 4.05}, "N3": {"Vzz_1e21_V_per_m2": 5.41, "asymmetry": 0.44, "Vzz_axis": "at 76° to the line to its nearest atom, an H", "isotope": "14N", "quadrupole_coupling_size_MHz": 2.67, "highest_NQR_line_MHz": 2.3}, "H1": {"Vzz_1e21_V_per_m2": 3.44, "asymmetry": 0.1, "isotope": "2H", "quadrupole_coupling_size_MHz": 0.238, "highest_NQR_line_MHz": 0.184}, "H2": {"Vzz_1e21_V_per_m2": 3.22, "asymmetry": 0.1, "isotope": "2H", "quadrupole_coupling_size_MHz": 0.223, "highest_NQR_line_MHz": 0.173}, "H3": {"Vzz_1e21_V_per_m2": 2.84, "asymmetry": 0.05, "isotope": "2H", "quadrupole_coupling_size_MHz": 0.196, "highest_NQR_line_MHz": 0.15}, "H4": {"Vzz_1e21_V_per_m2": 2.31, "asymmetry": 0.18, "isotope": "2H", "quadrupole_coupling_size_MHz": 0.16, "highest_NQR_line_MHz": 0.127}}}, "ground_state": {"method": "r²SCAN+rVV10", "program": "dft", "energy_above_hull_meV_per_atom": 141, "magnetic_order": "none"}, "notes_on_the_results": {"notes": ["By Löwdin's projections, N1's p orbital along the axis of Vzz holds 1.57 electrons, and the two across it 1.22 each on average; N2's p orbital along the axis of Vzz holds 1.55 electrons, and the two across it 1.10 each on average; N3's p orbital along the axis of Vzz holds 1.07 electrons, and the two across it 1.38 each on average. These counts move charge from anions to cations, so they compare only between sites with like neighbours, and to about 0.03 electron. In our tests such counts followed large changes of a gradient, but not always those of about 10%.", "Where the asymmetry is near 1, Vzz's sign and axis say little.", "The remaining notes are on the crystal's structure and ground state.", "Its volume ends 6% smaller than in the measured structure from which it began. The calculation leaves out thermal and zero-point expansion."]}, "run_times": {"this_property": ["r²SCAN+rVV10 single point with electric field gradients (54 atoms, 72 k-points): 31 s on 16 vCPUs (Intel Xeon).", "r²SCAN+rVV10 single point (54 atoms, 72 k-points): 25 s on 16 vCPUs (AMD EPYC).", "Together these used 15 vCPU-minutes."]}}